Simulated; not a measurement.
{"formula": "RbMnO2", "space_group": "P-1", "property": "altermagnetism and spin splitting", "method": {"name": "r²SCAN+U (U = 1.7 eV on Mn)", "program": "dft", "known_error": "Its classing of a given order agreed with a second analysis for all 137 antiferromagnets in our tests, so it is as sure as the calculated order and structure."}, "notes": ["These values belong to the calculated collinear order, which may well not be the real one, and another order would have others.", "The remaining notes are on the crystal's structure and ground state.", "In our tests on oxides, the gap in r²SCAN with a U missed measured ones by 0.5 eV on average, and was about as often too wide as too narrow.", "r²SCAN+U can choose the wrong magnetic order, or give one to a crystal that really has none."], "structure": {"cell": {"a": 6.564, "b": 7.725, "c": 8.498, "alpha": 77.54, "beta": 88.49, "gamma": 78.83}, "sites": [["Rb", "2i", 0.0191, 0.457, 0.2673], ["Rb", "2i", 0.1535, 0.1113, 0.6185], ["Rb", "2i", 0.1724, 0.1291, 0.0288], ["Mn", "2i", 0.4016, 0.6729, 0.0487], ["Mn", "2i", 0.404, 0.6764, 0.3816], ["Mn", "2i", 0.4156, 0.6777, 0.7144], ["O", "2i", 0.2128, 0.763, 0.2007], ["O", "2i", 0.2277, 0.7686, 0.5365], ["O", "2i", 0.2284, 0.7772, 0.8626], ["O", "2i", 0.3888, 0.3807, 0.4464], ["O", "2i", 0.3897, 0.382, 0.1075], ["O", "2i", 0.3968, 0.3734, 0.7794]], "relaxed_in": "r²SCAN+U (U = 1.7 eV on Mn)", "starting_structure": "a calculated one from the Materials Project"}, "values": {"is_altermagnet": false, "largest_spin_moment_within_a_sphere_μB": 3.24}, "ground_state": {"method": "r²SCAN+U", "program": "dft", "energy_above_hull_meV_per_atom": 0, "magnetic_order": "antiferromagnetic"}, "notes_on_the_results": {"notes": ["In the calculated order, spins are opposed in all of the Mn1–Mn3 pairs at 2.83 Å and in all of the Mn2–Mn3 pairs at 2.83 Å. An element's sites are numbered as they come in the structure. The real crystal's pattern can be another.", "It isn't an altermagnet, since a translation takes one spin's atoms to the other's, which makes the two spins' bands the same at every k-point. None of the orders that were searched is one."]}}